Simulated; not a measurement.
{"material": "amorphous Hf₆₇Al₁₈La₁₅ oxide", "nominal_atomic_percent": {"Al": 6.35, "Hf": 23.63, "La": 5.29, "O": 64.73}, "how_its_cells_were_made": "The learned potential PET-MAD-S 1.6 cooled 6 melts of about 102 atoms (starting temperature 4200 to 4500 K) at 92 to 99 K/ps, with its pressure corrected to DFT's, to 45% of their starting temperature, and then to 300 K in a few ps. VASP, in r²SCAN+rVV10 without spin, then relaxed each glass's atoms and volume at 0 K. Springs kept the hot anions from pairing. So fast a quench leaves more disorder than a real glass has, and the composition may really crystallise or unmix.", "cell": "Number 3 of 6. One cell's values scatter about the glass's.", "atoms_in_the_cell": {"Al": 7, "Hf": 24, "La": 5, "O": 66}, "structure": {"method": "A learned potential's quench, last relaxed in r²SCAN+rVV10 by our DFT code.", "cubic_cell_side_angstrom": 10.87, "positions_angstrom": {"Al": [[4.19, 8.54, 10.58], [5.88, 4.69, 6.46], [1.92, 3.4, 9.36], [9.92, 1.63, 4.39], [9.96, 1.33, 7.51], [3.91, 0.74, 0.84], [2.92, 8.38, 6.24]], "Hf": [[8.12, 4.02, 9.17], [2.95, 5.29, 1.06], [8.28, 1.94, 1.21], [7.12, 1.97, 6.56], [0.78, 6.09, 4.21], [0.37, 0.68, 10.83], [0.04, 3.98, 1.04], [4.64, 0.41, 5.14], [2.58, 3.01, 6.46], [9.0, 8.97, 0.38], [8.76, 7.65, 3.85], [10.59, 4.16, 6.71], [0.41, 9.29, 8.53], [10.18, 6.41, 9.72], [8.34, 9.81, 6.36], [6.65, 7.46, 8.74], [3.93, 9.24, 2.96], [3.37, 0.19, 8.4], [4.95, 3.06, 9.04], [1.02, 7.85, 1.43], [7.43, 10.53, 3.23], [5.46, 7.31, 5.3], [2.28, 1.86, 2.93], [8.61, 4.47, 3.86]], "La": [[6.8, 5.88, 0.92], [6.77, 0.02, 9.59], [2.97, 6.22, 8.61], [0.65, 9.8, 4.68], [5.28, 3.58, 3.44]], "O": [[7.05, 9.08, 7.74], [6.58, 3.61, 7.76], [7.89, 2.23, 10.11], [9.56, 8.36, 9.34], [6.41, 6.28, 7.09], [7.15, 8.68, 10.48], [5.08, 7.07, 9.99], [1.9, 10.62, 9.59], [0.68, 2.66, 10.24], [6.92, 0.53, 1.45], [5.11, 5.38, 4.99], [8.54, 1.36, 3.34], [2.14, 9.51, 7.29], [1.33, 4.65, 5.5], [4.5, 9.52, 9.14], [9.84, 3.27, 4.96], [6.92, 0.15, 5.39], [1.96, 9.05, 2.65], [5.46, 2.2, 5.35], [7.27, 3.91, 5.33], [2.95, 2.26, 8.52], [10.72, 7.78, 3.27], [9.7, 5.21, 8.16], [10.31, 2.1, 1.42], [7.58, 3.65, 2.22], [0.95, 7.33, 8.83], [7.92, 6.19, 9.6], [6.2, 4.2, 10.15], [1.01, 5.47, 10.79], [9.2, 0.1, 0.35], [8.17, 0.55, 7.7], [2.0, 3.65, 1.8], [9.69, 6.01, 5.01], [3.35, 4.25, 10.09], [9.72, 0.69, 5.85], [4.28, 9.8, 0.99], [5.47, 10.47, 3.41], [2.12, 0.84, 1.11], [10.4, 4.8, 2.8], [0.31, 9.41, 0.33], [4.93, 7.61, 3.35], [4.22, 4.14, 7.29], [7.64, 6.13, 3.18], [9.3, 4.52, 10.81], [2.84, 7.46, 0.31], [10.25, 9.18, 6.81], [9.11, 9.66, 4.34], [10.52, 0.36, 8.86], [1.92, 6.24, 2.53], [4.24, 1.85, 2.16], [1.5, 4.43, 8.0], [4.59, 1.27, 10.19], [7.32, 8.18, 5.2], [3.04, 0.11, 3.89], [9.03, 2.88, 7.56], [0.57, 1.12, 3.74], [8.04, 8.78, 2.24], [0.63, 2.32, 6.93], [1.71, 7.61, 5.24], [5.57, 1.31, 7.86], [3.19, 0.94, 6.46], [4.76, 5.13, 1.71], [4.01, 7.21, 6.87], [9.92, 7.16, 0.8], [4.23, 9.17, 5.34], [3.05, 2.88, 4.49]]}}, "density": {"method": "The volume that VASP's r²SCAN+rVV10 gave after the learned potential's quench.", "known_error": "It was 4% from the measured density (root mean square) in 45 oxide glasses and dense films.", "g_per_cm3": 8.05}, "thermal_conductivity": {"method": "Calculated by the harmonic theory of Allen and Feldman, in r²SCAN+rVV10 without spin, by our plane-wave PAW DFT code. That relaxed the cell's atoms again at its volume, to 0.003 eV/Å, and found its force constants by perturbation theory, at 500 eV and Γ. They were interpolated to 4×4×4 wavevectors, with the long-ranged forces of the Born charges. A mode's diffusivity sums its couplings to the others by the heat flux, and we gave that sum's delta function a Gaussian's standard deviation of 1.1 meV, which is four spacings of the lower half of the modes. The modes have Bose–Einstein statistics, and the structure is frozen at every temperature. Anharmonicity, the long free paths of sound waves, any electrons' heat and a film's interfaces are left out.", "known_error": "It usually reads low, and it failed its check on films. For about 55 bulk oxide glasses at room temperature, it gave a median 0.8 of the measured value, and 0.65 to 1.1 for eight in ten. About a quarter of those were measured as diffusivities, which we multiplied by our own heat capacities. For 19 oxide and nitride films the median was 0.8 too, but that range was 0.5 to 1.6, and it predicted the changes between one laboratory's films no better than assuming none. In–Zn and In–Ga–Zn oxides read 0.45 to 0.75, and no oxide of Hf or Zr could be checked. Other temperatures are nearly unchecked, and the cold values can be much lower still, as Si₃N₄'s was at 100 K.", "at_300_k_w_per_m_k": 0.819, "along_x_y_and_z_at_300_k_w_per_m_k": [0.822, 0.85, 0.787], "by_temperature_w_per_m_k": {"100 K": 0.394, "150 K": 0.549, "200 K": 0.669, "250 K": 0.756, "300 K": 0.819, "400 K": 0.899, "500 K": 0.943, "600 K": 0.97}}, "dielectric_response": {"method": "Perturbation theory in r²SCAN+rVV10 by our DFT code, on a shifted 2×2×2 mesh, with the ions' part from the harmonic modes at Γ. One soft mode can dominate that part in a cell.", "known_error": "These weren't themselves checked against measurements. In 356 oxide cells both constants were a median 2% above those of a method in VASP, whose static constant erred by about 25% against measured oxides. That one was 1.6 to 1.8 times too high for five of nine films with much La or Zr, and only 0.4 to 0.6 of the four highest measured constants, those of Nb₂O₅, SrTa₂O₆, LaLuO₃ and a bismuth borate.", "electronic_dielectric_constant": 4.11, "static_dielectric_constant": 18.7, "mean_born_charges_e": {"Al": 2.93, "Hf": 4.9, "La": 4.27, "O": -2.42}}, "run_times": ["r²SCAN+rVV10 relaxation, perturbation theory with a field and Allen–Feldman sums in our DFT code (102 atoms): 859 s on 16 vCPUs (AMD EPYC)."]}